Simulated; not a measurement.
{"material": "amorphous Zn₆₅Sn₃₅ oxide", "family": "amorphous oxide semiconductors", "design": {"base": "Zn", "second": "Sn", "second_percent": 35, "third": null, "third_percent": 0, "fourth": null, "fourth_percent": 0}, "nominal_atomic_percent": {"O": 57.45, "Sn": 14.89, "Zn": 27.66}, "method": "One cell of this glass, which learned potentials quenched from the melt and DFT then relaxed. One cell's values scatter about the glass's. Springs kept the hot anions from pairing. So fast a quench leaves more disorder than a real glass has, and the composition may really crystallise or unmix. VASP then calculated the cells in r²SCAN+rVV10 at one k-point, without spin. A cell counts as relaxed if no force is over 0.15 eV/Å. A learned potential proposes how the ions follow a strain or a field, and directions in which it slides are pinned. That can leave one cell's modulus a fifth too high. The moduli are Voigt's averages, an upper bound. Neighbours are counted within 1.32 times the cation's usual distance to its three nearest anions, and their means are over the cations. The mean bond length averages each kind of bond's median. The formation energy is from the elements' crystals and molecules, whose runs had their own cutoff and k-meshes, with no correction. The electrons' responses are plain r²SCAN's. ε∞ is from our DFT code, by perturbation theory on a 3×3×3 mesh, with the cells as VASP had relaxed them. The ions' part of κ is VASP's, with Born charges from a finite field at one k-point. The spectrum is VASP's, of independent electrons on a 3×3×3 mesh, with the empty bands raised by HSE06's shift. Tauc's line is fitted where α is 30,000 to 200,000 per cm, and no gap is given where it ends well below the cells' lowest transitions. The index is at 633 nm, from our DFT code's ε∞, with that spectrum's dispersion.", "check_against_measurements": {"summary": "Against measurements on dense films and bulk glasses of oxides and oxynitrides, this method's mean error, and its root-mean-square error in a change, were: density 1% low and 5% (45 cases); Young's modulus 18% low and 21% (29 cases); index 1% high and 3% (34 cases); dielectric constant κ 3% low and 37% (76 cases); Tauc gap 13% low and 23% (31 cases, and 1 with no value). Over amorphous materials of all sorts, they were 1% high and 2% for 50 bond lengths, and 1% high and 13% for 53 coordination numbers. No formation energy or thermal conductivity was compared. Those cases had ε∞ from VASP's finite field at one k-point, so the index and κ with our DFT code's ε∞ haven't been compared with measurements.", "properties": {"density": {"bar": "met", "least_change_taken_as_resolved": "12%"}, "Young's modulus": {"bar": "missed, with an error in a change of 21% (23% among films), against a bar of 11% and 64% for predicting no change", "least_change_taken_as_resolved": "26%"}, "refractive index": {"bar": "missed, with an error in a change of 4.1% among films, against a bar of 3.5% and 19% for predicting no change", "least_change_taken_as_resolved": "7%"}, "dielectric constant κ": {"bar": "missed, with an error in a change of 37% (45% among films), against a bar of 15% and 90% for predicting no change", "least_change_taken_as_resolved": "57%"}, "mean bond length": {"bar": "missed, with an error in a change of 2.7% among films, against a bar of 2% and 22% for predicting no change", "least_change_taken_as_resolved": "4%"}, "mean coordination number": {"bar": "missed, with an error in a change of 13% (15% among films), against a bar of 10% and 69% for predicting no change", "least_change_taken_as_resolved": "17%"}}}, "atoms_in_the_cell": {"O": 58, "Sn": 15, "Zn": 28}, "density_g_per_cm3": 6.122, "youngs_modulus_gpa": 110.796, "mean_coordination": 4.86, "mean_bond_length_angstrom": 2.016, "formation_energy_ev_per_atom": -1.657, "static_dielectric_constant": 14.715, "refractive_index": 2.159, "bulk_modulus_gpa": 113.593, "shear_modulus_gpa": 41.421, "electronic_dielectric_constant": 4.332, "hse06_gap_between_levels_at_gamma_ev": 2.06, "failures": [], "structure_from_the_learned_potential": {"cubic_cell_side_angstrom": 10.736, "positions_angstrom": {"O": [[4.29, 4.085, 9.062], [8.203, 5.885, 1.078], [6.951, 6.846, 6.859], [9.218, 8.726, 1.707], [1.028, 8.775, 8.855], [8.865, 4.612, 4.898], [6.025, 7.063, 9.72], [2.76, 10.431, 4.355], [3.115, 3.386, 5.926], [4.634, 8.711, 4.914], [3.278, 7.057, 10.206], [1.506, 0.056, 6.892], [1.598, 9.596, 2.013], [7.123, 1.645, 7.851], [7.658, 9.198, 8.387], [4.424, 5.769, 4.903], [1.158, 5.165, 5.562], [9.771, 6.785, 3.423], [5.831, 2.407, 4.976], [0.733, 2.087, 4.59], [3.993, 7.519, 2.25], [0.381, 4.057, 2.793], [6.176, 4.269, 7.274], [1.53, 2.843, 8.162], [3.037, 4.53, 2.895], [4.17, 0.758, 6.963], [6.62, 5.496, 3.103], [4.905, 1.505, 9.876], [1.363, 5.904, 8.421], [8.665, 1.891, 5.062], [10.692, 9.724, 4.077], [0.54, 6.872, 1.042], [9.81, 1.299, 8.424], [4.401, 9.734, 0.211], [7.547, 0.425, 0.129], [5.073, 5.479, 0.964], [10.23, 10.171, 10.417], [5.375, 0.307, 2.736], [7.513, 8.067, 4.388], [6.459, 8.339, 1.929], [9.478, 6.832, 9.546], [2.051, 8.156, 6.268], [8.097, 3.035, 2.479], [3.907, 9.044, 7.995], [5.546, 2.909, 1.943], [10.336, 1.255, 2.192], [2.324, 1.462, 1.954], [2.489, 3.621, 0.393], [7.22, 3.747, 10.181], [1.747, 7.21, 3.6], [9.47, 9.958, 6.471], [3.865, 6.379, 7.301], [7.906, 0.124, 3.087], [2.267, 0.605, 9.725], [10.317, 3.688, 10.719], [6.873, 10.203, 5.57], [9.329, 4.201, 7.642], [9.739, 7.295, 6.476]], "Sn": [[5.982, 2.951, 8.915], [9.679, 3.129, 3.836], [4.632, 5.751, 2.943], [0.604, 0.027, 8.737], [4.925, 7.781, 0.466], [6.227, 9.492, 3.735], [7.952, 7.081, 2.659], [6.897, 4.36, 1.273], [3.298, 9.824, 6.206], [8.028, 8.55, 6.499], [1.195, 0.519, 3.373], [2.555, 7.531, 8.349], [6.664, 1.856, 3.312], [0.227, 8.187, 2.65], [9.06, 10.704, 1.296]], "Zn": [[10.219, 5.966, 5.1], [9.918, 5.495, 0.225], [2.885, 2.557, 9.55], [5.699, 0.423, 0.691], [10.222, 6.007, 7.932], [8.838, 2.377, 6.95], [1.898, 3.741, 4.401], [4.136, 10.677, 8.976], [10.481, 3.208, 8.931], [7.845, 5.002, 6.511], [1.464, 5.633, 2.264], [4.92, 3.944, 5.768], [9.028, 0.019, 4.78], [3.625, 2.897, 1.82], [8.137, 0.236, 8.952], [5.233, 7.175, 6.035], [0.286, 8.916, 6.053], [3.047, 8.753, 3.355], [2.296, 1.821, 6.629], [5.357, 5.784, 8.408], [3.385, 5.165, 10.492], [10.653, 8.179, 10.344], [2.53, 6.487, 5.314], [0.767, 2.845, 1.197], [2.122, 4.536, 7.276], [7.775, 7.56, 9.381], [6.001, 1.01, 6.344], [2.648, 10.593, 0.741]]}}, "structure_relaxed_by_dft": {"cubic_cell_side_angstrom": 10.718, "positions_angstrom": {"O": [[4.262, 4.077, 9.028], [8.202, 5.87, 1.07], [6.935, 6.834, 6.861], [9.208, 8.711, 1.707], [1.014, 8.765, 8.821], [8.838, 4.603, 4.875], [6.012, 7.056, 9.702], [2.769, 10.428, 4.346], [3.108, 3.381, 5.917], [4.628, 8.699, 4.91], [3.264, 7.063, 10.198], [1.495, 0.046, 6.863], [1.594, 9.581, 2.015], [7.107, 1.646, 7.837], [7.644, 9.181, 8.394], [4.421, 5.755, 4.894], [1.156, 5.157, 5.578], [9.761, 6.767, 3.421], [5.811, 2.399, 4.962], [0.744, 2.08, 4.606], [4.011, 7.521, 2.262], [0.388, 4.043, 2.79], [6.169, 4.264, 7.258], [1.512, 2.833, 8.147], [3.037, 4.514, 2.885], [4.157, 0.77, 6.965], [6.614, 5.481, 3.098], [4.893, 1.512, 9.864], [1.369, 5.892, 8.435], [8.642, 1.879, 5.04], [10.678, 9.702, 4.081], [0.555, 6.863, 1.039], [9.783, 1.306, 8.401], [4.393, 9.721, 0.208], [7.53, 0.448, 0.133], [5.064, 5.47, 0.955], [10.23, 10.172, 10.413], [5.352, 0.3, 2.736], [7.502, 8.042, 4.388], [6.462, 8.322, 1.914], [9.482, 6.823, 9.533], [2.055, 8.143, 6.258], [8.081, 3.022, 2.46], [3.913, 9.027, 7.981], [5.538, 2.893, 1.931], [10.303, 1.259, 2.221], [2.312, 1.459, 1.944], [2.482, 3.613, 0.382], [7.198, 3.759, 10.148], [1.757, 7.192, 3.592], [9.456, 9.946, 6.478], [3.85, 6.361, 7.286], [7.883, 0.108, 3.075], [2.259, 0.598, 9.699], [10.279, 3.664, 0.0], [6.862, 10.183, 5.56], [9.314, 4.195, 7.614], [9.719, 7.284, 6.473]], "Sn": [[5.96, 2.951, 8.888], [9.659, 3.116, 3.816], [4.625, 5.741, 2.934], [0.594, 0.035, 8.707], [4.917, 7.772, 0.467], [6.215, 9.464, 3.721], [7.946, 7.063, 2.655], [6.888, 4.351, 1.268], [3.293, 9.821, 6.2], [8.012, 8.539, 6.505], [1.198, 0.521, 3.374], [2.55, 7.527, 8.336], [6.652, 1.843, 3.306], [0.234, 8.17, 2.651], [9.041, 10.688, 1.293]], "Zn": [[10.207, 5.948, 5.101], [9.929, 5.487, 0.229], [2.882, 2.541, 9.521], [5.681, 0.436, 0.696], [10.22, 5.993, 7.92], [8.815, 2.371, 6.926], [1.897, 3.749, 4.391], [4.144, 10.66, 8.957], [10.45, 3.207, 8.922], [7.829, 5.006, 6.494], [1.468, 5.616, 2.261], [4.912, 3.939, 5.754], [9.019, 0.009, 4.773], [3.622, 2.883, 1.801], [8.112, 0.246, 8.936], [5.222, 7.163, 6.028], [0.287, 8.891, 6.051], [3.051, 8.743, 3.359], [2.224, 1.83, 6.578], [5.356, 5.785, 8.39], [3.36, 5.164, 10.459], [10.64, 8.18, 10.331], [2.536, 6.469, 5.312], [0.78, 2.827, 1.19], [2.147, 4.529, 7.289], [7.771, 7.53, 9.385], [5.985, 1.004, 6.34], [2.632, 10.565, 0.725]]}}, "run_times": ["r²SCAN response to a field in our DFT code, 4 runs (101 atoms): 29 to 30 s each on one H100."]}